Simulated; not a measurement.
{"formula": "ScNbPt6", "space_group": "P4/mmm", "property": "Bader charges", "method": {"name": "r²SCAN, with Bader's analysis of the density", "program": "our DFT code", "known_error": "In our tests on over 100 crystals, our DFT code's and VASP's mean charges of an element differed by 0.01 e in the median, and by about 0.3 e at most, in perchlorates, where our DFT code's match a calculation with all the electrons."}, "notes": ["Sites are numbered by element in the order of the structure's list, and are given only where an element's atoms differ by 0.05 e or more.", "A Bader charge is not an oxidation state: in a salt it's usually smaller, and in an alloy it also counts how the atoms share the space.", "Our own script averages the atoms' charges, and gives any maximum of the density on a bond between two like atoms of a non-metal or metalloid to those atoms.", "Electrons between the atoms, as in an electride, count as an atom's unless the density has a maximum there.", "The values leave out spin–orbit coupling."], "values": {"mean_charges_e": {"Sc": 1.73, "Nb": 1.74, "Pt": -0.58}, "charges_of_unlike_sites_e": {"Pt1": -0.63, "Pt2": -0.54, "Pt3": -0.58}, "mean_basin_volumes_Å3": {"Sc": 9.2, "Nb": 11.5, "Pt": 17.5}}, "structure": {"cell": {"a": 3.974, "c": 7.97}, "sites": [["Sc", "1a", 0, 0, 0], ["Nb", "1b", 0, 0, 0.5], ["Pt", "1c", 0.5, 0.5, 0], ["Pt", "1d", 0.5, 0.5, 0.5], ["Pt", "4i", 0, 0.5, 0.2563]], "relaxed_in": "r²SCAN", "starting_structure": "a calculated one from the Alexandria database"}, "ground_state": {"method": "r²SCAN", "program": "our DFT code", "energy_above_hull_meV_per_atom": 1, "magnetic_order": "none"}, "run_times": {"this_property": ["Our DFT code, r²SCAN single point with Bader charges (8 atoms, 810 k-points): 23 s on 4 vCPUs (AMD EPYC)."]}}